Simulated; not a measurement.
{"material": "amorphous SiO₂/largely crystalline HfO₂ with an oxide layer of 50% Sr and 50% Zr, at 10.9×10¹⁴ cations/cm²", "family": "thinner and thicker dipole layers between amorphous silica and largely crystalline hafnia", "design": {"dopant": "Zr", "codopant": "Sr", "share": 50, "cations": 12}, "added_cations_1e14_per_cm2": {"Sr": 5.44, "Zr": 5.44}, "method": "Learned potentials made this structure. NEP89 quenched the two films, and PET-MAD relaxed them, and then, with every mass set to 25 u, melted the middle of the stack at 5000 K, held it at 3200 K for 4.5 ps, cooled it to 1400 K in 9 ps and then to 100 K, and relaxed it. r²SCAN at 500 eV (PAW, Γ point, dipole correction) then relaxed it for up to 12 steps, towards 0.12 eV/Å. Atoms tagged 0 stayed where the potentials put them, and those tagged 2 moved as one body. The undoped stacks' and crystalline oxides' values were calculated beforehand in the DFT code, with the same PAW files. A threshold shift is the vacuum step of a blank, which is the same stack with a layer of HfO₂, less this stack's. The blank's layer has as many cations as this one. What HSE06 adds to the blank is taken from a blank with eight. No cell was tested for whether bonds still join the silica to the hafnia.", "check_against_measurements": "At this dose the method failed its check. With La, Al and Y, mean shifts from the blank were 0.37 V off, where predicting no shift gives 0.29, though the three came out in the measured order. From the stack with no layer, which wasn't the check's zero, they were 0.20 V off. The measured values were interpolated or scaled from other doses, and the other elements and quantities are unchecked at this one. Measured with Sr alone, in other stacks: the most negative of five caps of unknown dose (Kirsch et al., Applied Physics Letters, 2008), whose shifts were 0.25 to 0.6 V in size (Sivasubramani et al., VLSI Symposium 2007). No measured shift was compared for Zr.", "limits": "There is no silicon channel, gate metal or fixed charge, and the layer was put at the interface by hand. The potentials have no explicit long-range electrostatics. PET-MAD's energies favour large dipoles more than r²SCAN's do, so it probably exaggerates differences between layers. The slab's free faces can set its gap. The melt's height is fixed by an assumed volume for each oxide, which the added thickness mostly repeats.", "note": "This is one small glass. Its step scatters from glass to glass by 0.6 to 1.2 V, depending on the layer, so only the mean of many is a prediction. A state's shares are as the DFT code divides it among the atoms, and another division would give other shares.", "zero_of_the_shifts": "The blank only adds HfO₂ to HfO₂, which should shift nothing, yet its vacuum step lies 0.41 ± 0.05 V from that of the stack with no layer, for an unknown cause. So the zero of these shifts is unsure by about that much, and those from the blank were mostly more negative than the measured ones.", "threshold_shift_of_all_cells_V": {"mean": -0.906, "standard_error": 0.074, "cells": 127, "mean_from_the_stack_with_no_layer": -0.501}, "r2SCAN": {"vacuum_step_hafnia_less_silica_eV": -0.805, "slab_gap_eV": 4.193, "highest_filled_state_shares": {"Si": 0.0, "O": 0.94, "Hf": 0.02, "Sr": 0.0, "Zr": 0.04}, "lowest_empty_state_shares": {"Si": 0.03, "O": 0.48, "Hf": 0.07, "Sr": 0.08, "Zr": 0.34}, "threshold_shift_V": -0.882, "largest_force_left_eV_per_angstrom": 0.086, "dopants": {"Sr": {"effective_coordination_number": 5.2, "oxygen_bond_angstrom": 2.53, "share_of_its_oxygens_on_Si": 0.62, "share_of_its_oxygens_on_Hf": 0.31}, "Zr": {"effective_coordination_number": 5.24, "oxygen_bond_angstrom": 2.085, "share_of_its_oxygens_on_Si": 0.26, "share_of_its_oxygens_on_Hf": 0.56}}, "Si_O_Si_bridges": 41, "oxygens_on_one_Si": 14, "O_O_bonds": 0}, "structure_from_the_learned_potentials": {"cell_angstrom": [10.5, 10.5, 30.0], "elements": "Si O Si O O O O O O Si O O O O Si Si O Si O Si O O O O Si O Si Si O O Si O O Si Si Si O O O Si O Si O O O Si Si Si Si O O O O O O O O O O O Si Si O O Si O O Si O O O O Hf O O O O O O O O O O O Hf Hf Hf O Hf O O O O O Hf Hf O O Hf O Hf O O O Hf O O O O Hf Hf O O Hf O O O O Hf Hf O O Hf Hf O O Hf O O Hf O O O Hf Hf O O O Hf O Hf O Hf O O Sr O O O Sr Zr Sr O O O Sr O O Sr O O O O O O O Zr O Zr O Zr Sr Zr Zr", "tags": "111010101100101011100001100001100000100110101101111001101110001000011100111121222112111212221112212122221211222122212111211211122111122112212222111111111111111111111111111111", "positions_angstrom": [[5.373, 8.52, 11.62], [0.078, 0.956, 10.239], [0.031, 0.52, 11.831], [9.895, 1.526, 6.023], [6.762, 1.579, 11.554], [2.95, 8.216, 5.301], [3.213, 0.949, 11.485], [3.954, 6.67, 8.726], [8.664, 3.21, 12.362], [0.404, 2.788, 14.038], [7.539, 0.433, 5.254], [5.524, 9.154, 5.226], [1.192, 6.967, 11.734], [8.316, 4.594, 7.666], [7.498, 0.143, 11.392], [4.426, 3.384, 8.549], [3.344, 3.578, 12.342], [7.223, 4.516, 8.848], [0.582, 1.732, 12.758], [0.412, 2.685, 6.566], [1.203, 8.597, 7.212], [1.874, 0.763, 8.19], [1.94, 2.366, 6.15], [7.132, 5.858, 9.774], [7.008, 5.902, 11.422], [10.326, 4.081, 6.001], [7.068, 9.426, 5.696], [8.041, 10.284, 8.296], [0.317, 2.795, 8.195], [5.113, 8.731, 10.027], [1.017, 9.094, 16.149], [9.375, 7.399, 7.246], [2.1, 6.208, 6.795], [9.219, 7.242, 5.629], [4.06, 9.236, 5.955], [2.875, 1.327, 7.0], [4.289, 2.984, 16.254], [3.12, 4.274, 8.22], [8.546, 5.795, 5.304], [7.38, 3.096, 11.466], [4.053, 8.699, 12.536], [1.636, 7.568, 6.022], [8.406, 6.261, 12.076], [5.764, 4.244, 8.195], [7.743, 3.364, 9.877], [3.266, 2.5, 11.118], [8.265, 1.59, 6.131], [3.98, 8.275, 8.973], [1.331, 7.486, 10.23], [4.48, 2.932, 10.094], [7.66, 10.222, 9.836], [0.289, 7.352, 5.096], [3.415, 0.221, 5.956], [8.962, 0.074, 12.108], [2.56, 8.478, 9.781], [9.588, 9.929, 7.96], [6.416, 4.402, 11.894], [6.589, 9.484, 12.078], [1.366, 4.816, 17.343], [7.849, 1.303, 7.71], [10.303, 8.498, 8.01], [2.657, 5.803, 8.27], [1.522, 6.035, 9.405], [7.112, 9.356, 7.328], [8.732, 4.411, 6.122], [4.313, 8.902, 7.507], [8.168, 8.371, 5.095], [1.057, 1.761, 9.229], [1.889, 2.777, 10.212], [10.476, 8.103, 9.575], [4.19, 2.051, 7.646], [7.878, 3.098, 5.63], [4.173, 10.129, 19.386], [9.183, 6.357, 15.239], [0.771, 6.053, 21.145], [0.673, 0.764, 21.221], [0.804, 4.32, 24.904], [2.711, 3.566, 19.208], [4.305, 4.32, 24.904], [0.805, 9.569, 24.905], [9.557, 1.91, 22.895], [4.37, 0.795, 21.104], [2.625, 6.179, 19.247], [7.805, 9.568, 24.904], [7.818, 9.998, 19.638], [4.302, 4.858, 19.565], [5.939, 7.574, 20.893], [4.306, 9.568, 24.905], [2.524, 7.498, 20.77], [6.056, 9.886, 23.085], [6.054, 1.912, 22.895], [9.556, 9.885, 23.084], [5.947, 8.841, 19.119], [4.408, 3.333, 21.032], [9.214, 7.196, 16.934], [2.554, 8.418, 24.476], [4.302, 7.128, 24.842], [7.181, 2.13, 16.3], [9.556, 3.169, 24.477], [9.67, 6.238, 18.985], [4.306, 5.753, 23.374], [7.807, 4.319, 24.905], [7.808, 7.127, 24.845], [4.307, 1.878, 24.852], [9.587, 7.391, 20.727], [2.555, 4.637, 23.086], [2.541, 8.924, 19.226], [7.582, 8.353, 17.019], [9.556, 4.633, 23.082], [6.056, 3.168, 24.478], [9.556, 8.417, 24.476], [9.442, 0.845, 19.165], [0.805, 7.127, 24.849], [4.307, 0.506, 23.379], [2.55, 7.164, 22.891], [4.259, 8.618, 21.041], [0.806, 1.878, 24.851], [2.379, 0.912, 19.386], [7.896, 4.868, 19.359], [0.765, 10.037, 19.497], [2.557, 1.916, 22.897], [4.536, 5.362, 17.605], [9.573, 2.225, 20.708], [2.555, 3.17, 24.48], [7.823, 0.735, 21.262], [4.363, 0.631, 17.668], [2.589, 2.269, 20.823], [6.057, 4.636, 23.087], [6.056, 7.161, 22.893], [6.121, 2.219, 20.792], [9.544, 3.667, 19.106], [0.821, 3.308, 20.864], [7.808, 3.312, 20.91], [7.807, 0.503, 23.378], [0.805, 5.755, 23.375], [6.042, 6.215, 19.442], [5.768, 6.929, 11.835], [7.806, 1.877, 24.847], [0.807, 0.505, 23.378], [9.498, 8.835, 19.122], [7.808, 5.752, 23.376], [9.559, 7.161, 22.893], [6.055, 8.418, 24.475], [2.557, 9.889, 23.088], [4.277, 6.073, 21.264], [2.214, 1.999, 17.229], [3.274, 5.251, 14.859], [0.761, 8.587, 20.971], [1.944, 9.496, 14.874], [10.33, 4.598, 11.272], [2.886, 6.105, 16.686], [9.859, 7.806, 13.39], [6.059, 3.579, 19.036], [0.93, 10.268, 17.311], [3.907, 1.163, 14.041], [8.315, 4.198, 14.752], [0.347, 4.297, 13.52], [0.956, 9.774, 12.229], [3.319, 6.134, 12.701], [1.257, 7.58, 16.737], [9.937, 8.943, 15.674], [7.995, 5.974, 21.12], [6.393, 0.963, 19.177], [1.785, 2.579, 14.91], [4.338, 7.659, 16.6], [7.617, 5.734, 17.444], [0.866, 4.807, 19.278], [7.772, 8.546, 21.026], [2.853, 10.271, 13.164], [9.756, 2.309, 15.042], [5.967, 7.194, 17.553], [9.01, 0.6, 16.459], [5.693, 2.176, 17.439], [3.582, 3.117, 14.427]]}, "structure_after_r2SCAN": {"cell_angstrom": [10.5, 10.5, 30.0], "elements": "Si O Si O O O O O O Si O O O O Si Si O Si O Si O O O O Si O Si Si O O Si O O Si Si Si O O O Si O Si O O O Si Si Si Si O O O O O O O O O O O Si Si O O Si O O Si O O O O Hf O O O O O O O O O O O Hf Hf Hf O Hf O O O O O Hf Hf O O Hf O Hf O O O Hf O O O O Hf Hf O O Hf O O O O Hf Hf O O Hf Hf O O Hf O O Hf O O O Hf Hf O O O Hf O Hf O Hf O O Sr O O O Sr Zr Sr O O O Sr O O Sr O O O O O O O Zr O Zr O Zr Sr Zr Zr", "tags": "111010101100101011100001100001100000100110101101111001101110001000011100111121222112111212221112212122221211222122212111211211122111122112212222111111111111111111111111111111", "positions_angstrom": [[5.435, 8.527, 11.589], [0.137, 0.883, 10.206], [0.107, 0.552, 11.821], [9.895, 1.526, 6.023], [6.883, 1.607, 11.571], [2.95, 8.216, 5.301], [3.172, 1.008, 11.449], [3.954, 6.67, 8.726], [8.648, 3.336, 12.498], [0.815, 2.735, 13.948], [7.539, 0.433, 5.254], [5.524, 9.154, 5.226], [1.199, 7.009, 11.722], [8.316, 4.594, 7.666], [7.566, 0.153, 11.394], [4.426, 3.384, 8.549], [3.406, 3.642, 12.238], [7.228, 4.52, 8.857], [0.436, 1.951, 12.544], [0.412, 2.685, 6.566], [1.203, 8.597, 7.212], [1.874, 0.763, 8.19], [1.94, 2.366, 6.15], [7.089, 5.882, 9.735], [7.026, 5.912, 11.384], [10.326, 4.081, 6.001], [7.068, 9.426, 5.696], [8.041, 10.284, 8.296], [0.317, 2.795, 8.195], [5.16, 8.731, 9.995], [1.384, 8.959, 15.977], [9.375, 7.399, 7.246], [2.1, 6.208, 6.795], [9.219, 7.242, 5.629], [4.06, 9.236, 5.955], [2.875, 1.327, 7.0], [4.578, 2.8, 16.058], [3.12, 4.274, 8.22], [8.546, 5.795, 5.304], [7.432, 3.151, 11.517], [4.112, 8.741, 12.475], [1.636, 7.568, 6.022], [8.451, 6.268, 11.975], [5.764, 4.244, 8.195], [7.807, 3.417, 9.923], [3.263, 2.544, 11.058], [8.265, 1.59, 6.131], [4.003, 8.272, 8.972], [1.347, 7.492, 10.212], [4.513, 2.899, 10.068], [7.688, 10.23, 9.838], [0.289, 7.352, 5.096], [3.415, 0.221, 5.956], [9.044, 0.035, 12.089], [2.577, 8.484, 9.769], [9.588, 9.929, 7.96], [6.404, 4.422, 11.86], [6.661, 9.479, 12.058], [1.766, 4.575, 17.06], [7.849, 1.303, 7.71], [10.303, 8.498, 8.01], [2.657, 5.803, 8.27], [1.525, 6.039, 9.404], [7.112, 9.356, 7.328], [8.732, 4.411, 6.122], [4.313, 8.902, 7.507], [8.168, 8.371, 5.095], [1.063, 1.762, 9.219], [1.887, 2.816, 10.166], [10.488, 8.116, 9.575], [4.19, 2.051, 7.646], [7.878, 3.098, 5.63], [4.527, 9.876, 19.059], [9.506, 6.363, 15.018], [1.22, 5.79, 20.83], [1.089, 0.522, 20.932], [1.238, 4.057, 24.586], [3.153, 3.348, 18.914], [4.739, 4.057, 24.586], [1.239, 9.306, 24.587], [9.991, 1.648, 22.577], [4.824, 0.552, 20.755], [3.059, 5.95, 18.902], [8.239, 9.305, 24.586], [8.227, 9.694, 19.259], [4.754, 4.613, 19.266], [6.31, 7.371, 20.611], [4.74, 9.306, 24.586], [2.928, 7.246, 20.466], [6.49, 9.623, 22.767], [6.488, 1.65, 22.577], [9.99, 9.622, 22.766], [6.29, 8.631, 18.865], [4.87, 3.09, 20.723], [9.666, 7.099, 16.749], [2.988, 8.155, 24.157], [4.736, 6.866, 24.524], [7.533, 2.01, 15.964], [9.99, 2.906, 24.159], [10.103, 5.992, 18.695], [4.74, 5.491, 23.056], [8.241, 4.056, 24.587], [8.242, 6.864, 24.527], [4.741, 1.616, 24.534], [10.016, 7.141, 20.439], [2.989, 4.375, 22.768], [2.923, 8.67, 18.92], [8.034, 8.283, 16.996], [9.99, 4.37, 22.764], [6.49, 2.905, 24.16], [9.99, 8.155, 24.158], [9.864, 0.593, 18.879], [1.239, 6.864, 24.531], [4.741, 0.244, 23.061], [2.984, 6.901, 22.573], [4.621, 8.393, 20.768], [1.24, 1.615, 24.532], [2.791, 0.69, 19.091], [8.323, 4.628, 19.075], [1.177, 9.804, 19.252], [2.991, 1.653, 22.579], [5.009, 5.177, 17.321], [9.988, 1.966, 20.403], [2.989, 2.907, 24.161], [8.218, 0.453, 20.927], [4.758, 0.398, 17.37], [3.047, 2.042, 20.515], [6.491, 4.373, 22.769], [6.49, 6.899, 22.575], [6.573, 1.933, 20.455], [9.957, 3.413, 18.786], [1.248, 3.045, 20.533], [8.232, 3.059, 20.594], [8.241, 0.241, 23.059], [1.239, 5.492, 23.057], [6.497, 6.002, 19.175], [5.808, 6.942, 11.826], [8.239, 1.614, 24.529], [1.241, 0.243, 23.06], [9.971, 8.572, 18.84], [8.242, 5.49, 23.057], [9.993, 6.898, 22.575], [6.489, 8.156, 24.157], [2.99, 9.627, 22.77], [4.694, 5.836, 20.944], [2.504, 1.819, 16.921], [3.683, 5.084, 14.745], [1.186, 8.332, 20.718], [2.418, 9.439, 14.835], [10.414, 4.564, 11.392], [3.284, 5.938, 16.553], [9.866, 7.91, 13.2], [6.482, 3.353, 18.716], [1.299, 10.112, 17.138], [4.603, 1.132, 13.725], [8.727, 4.106, 14.908], [0.792, 4.282, 13.566], [1.069, 9.925, 12.407], [3.29, 6.14, 12.721], [1.565, 7.418, 16.522], [10.315, 8.885, 15.471], [8.47, 5.691, 20.826], [6.918, 0.758, 18.771], [2.289, 2.082, 14.363], [4.725, 7.52, 16.451], [8.054, 5.561, 17.155], [1.278, 4.552, 18.998], [8.185, 8.268, 20.67], [3.128, 10.409, 13.187], [10.39, 2.318, 15.19], [6.385, 7.007, 17.311], [9.393, 0.522, 16.308], [6.052, 1.955, 17.134], [4.067, 3.003, 14.173]]}, "run_times": ["melt and quench of 2 cells with the learned potential PET-MAD, 64 runs (174 atoms): 2,868 to 5,263 s each on 4 vCPUs (AMD EPYC, Intel Xeon).", "r²SCAN relaxation, 127 runs (174 atoms): 126 to 1,047 s each on 16 vCPUs (AMD EPYC, Intel Xeon).", "HSE06 single point, 4 runs (174 atoms): 421 to 773 s each on 16 vCPUs (AMD EPYC)."]}